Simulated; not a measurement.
{"formula": "Sr2RuO4", "space_group": "I4/mmm", "property": "sound speeds, the Debye temperature, and rough estimates of the thermal conductivity", "method": {"name": "Christoffel's equation for sound, starting from the crystal as relaxed in rVV10", "program": "VASP 6.6.1", "in_general": "The elastic constants, from strained cells in the ground state's own method, give the speeds and the Debye temperature. Cahill's model gives the conductivity of a glass, and Slack's formula a rough one for the crystal, with no scattering calculated and the anharmonicity guessed from Poisson's ratio. In our test on 51 measured crystals, with r²SCAN's elastic constants, Slack's was typically off by a factor of 2.6, either way. The ground state's own program gives the stresses. Our own scripts fit the elastic constants to them, and apply the published formulas.", "caveats": ["The ground state's runs didn't search the filling of the open d or f shell, so a state of lower energy, perhaps with a gap, may have been missed."]}, "caution": "Some of these results are doubtful; see the notes after them.", "structure": {"cell": {"a": 3.905, "c": 12.922}, "sites": [["Sr", "4e", 0, 0, 0.352], ["Ru", "2a", 0, 0, 0], ["O", "4c", 0, 0.5, 0], ["O", "4e", 0, 0, 0.1633]], "relaxed_in": "rVV10", "starting_structure": "a measured one from the Crystallography Open Database"}, "values": {"longitudinal_sound_speed_of_a_polycrystal_in_km/s": null, "shear_sound_speed_of_a_polycrystal_in_km/s": null, "Debye_mean_of_the_sound_speeds_in_km/s": null, "highest_sound_speed_in_any_direction_in_km/s": null, "lowest_sound_speed_in_any_direction_in_km/s": null, "acoustic_impedance_of_a_polycrystal_in_MRayl": null, "Debye_temperature_from_the_elastic_constants_in_K": null, "least_lattice_thermal_conductivity_at_300_K_by_Cahill's_model_in_W/(m_K)": null, "lattice_thermal_conductivity_at_300_K_by_Slack's_formula_in_W/(m_K)": null}, "notes_on_the_results": {"notes": ["Sound, from the elastic constants by VASP's rVV10: not settled, since a strained cell's calculation failed."]}, "run_times": {"this_calculation": ["The learned potential PET-OMat, finite-difference Hessian to precondition DFT's relaxation, 7 runs (28 atoms): 10 to 11 s each on 4 vCPUs (AMD EPYC), summing to 75 s.", "VASP, rVV10 relaxation in a fixed cell for the elastic constants, unfinished (28 atoms, 12×12×12 k-mesh, spin-polarised): 59 s on 32 vCPUs (Intel Xeon).", "Together these used 36 vCPU-minutes."]}}